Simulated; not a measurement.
{"formula": "Cr4V2O9", "space_group": "P-3c1", "property": "orbital make-up of the electronic states", "method": {"name": "r²SCAN+U (U = 1 eV on Cr and 1 eV on V), with Löwdin's projections of the states", "program": "our DFT code", "known_error": "In our tests on eleven compounds of Cr to Ni, VASP's U, which acts on other orbitals than our DFT code's, gave the d states 1 to 9 points more of the valence edge, in one made the lowest empty state another band's, and moved the d states' centre up by up to 0.4 eV and the anion's p down by up to 0.6 in the five where those were compared, while another choice of orbitals often changes a share by 10 to 60% of itself."}, "notes": ["Our DFT code projects the states on free atoms' orbitals, made orthogonal by Löwdin's method, and our own script averages over energy, so counts and shares are approximate.", "A shell's centre is the mean energy of the middle 80% of its filled states, over all its element's atoms, and its marks are the means around their 10% and 90% points. Its count includes its share of the bonds, so a formally empty shell has one too.", "What a shell has below the lowest energy that is counted, as in the 2s bands of N, O and F, is left out, so its count can be short.", "Energies are from the valence-band top, and states are counted down to −12 eV. A shell may have gaps between its marks, so its centre is a mean and needn't be a level. Weight in a distant band can pull a mark far out, and the centre too.", "The U lowers the filled states of the shell that it acts on and raises the empty ones, so these figures depend on its size.", "The shares of the highest filled and the lowest empty state are means over any states that are degenerate with them. Those within 0.3 eV can differ, since a flatter band nearby can outweigh that state.", "The rest of the states lies in shells that aren't named, such as most elements' outer s, or in no orbital, as between the atoms. Most metals' empty p shells aren't projected on, so their neighbours' counts and shares take in part of that weight.", "The remaining notes are on the crystal's structure and ground state.", "In our tests on oxides, the gap in r²SCAN with a U missed measured ones by 0.5 eV on average, and was about as often too wide as too narrow.", "r²SCAN+U can choose the wrong magnetic order, or give one to a crystal that really has none."], "caution": "The crystal's structure or ground state is in some doubt; see the notes after the results.", "structure": {"cell": {"a": 4.987, "c": 13.743}, "sites": [["Cr", "4d", "1/3", "2/3", 0.0134], ["Cr", "4d", "1/3", "2/3", 0.3186], ["V", "4c", 0, 0, 0.1491], ["O", "6f", 0.3064, 0, 0.25], ["O", "12g", 0.0268, 0.3635, 0.9174]], "relaxed_in": "r²SCAN+U (U = 1 eV on Cr and 1 eV on V)", "starting_structure": "a calculated one from the Alexandria database"}, "values": {"filled_shells": {"Cr 3d": {"electrons_per_atom": 4.1, "centre_eV": -2.94, "lower_mark_eV": -6.1, "upper_mark_eV": -1.0}, "V 3d": {"electrons_per_atom": 3.1, "centre_eV": -2.21, "lower_mark_eV": -6.0, "upper_mark_eV": 0.0}, "O 2p": {"electrons_per_atom": 5.0, "centre_eV": -4.4, "lower_mark_eV": -6.4, "upper_mark_eV": -2.1}}, "shares_within_0.3_eV_of_the_valence_band_top_percent": {"V 3d": 71, "O 2p": 18, "Cr 3d": 9, "the rest": 2}, "shares_within_0.3_eV_of_the_conduction_band_bottom_percent": {"V 3d": 75, "Cr 3d": 13, "O 2p": 10, "the rest": 2}, "shares_of_the_highest_filled_state_percent": {"V 3d": 71, "O 2p": 21, "Cr 3d": 6, "the rest": 2}, "shares_of_the_lowest_empty_state_percent": {"V 3d": 69, "Cr 3d": 20, "O 2p": 8, "the rest": 3}}, "ground_state": {"method": "r²SCAN+U", "program": "our DFT code", "energy_above_hull_meV_per_atom": 8, "magnetic_order": "antiferromagnetic"}, "notes_on_the_results": {"notes": ["The remaining notes are on the crystal's structure and ground state.", "The electrons with a U may settle in several states, and this is the lowest that a search found in this cell."]}, "run_times": {"this_property": ["Our DFT code, r²SCAN+U single point with density of states (30 atoms, 108 k-points, 676-point k-mesh for the density of states, spin-polarised): 2.6 min on 16 vCPUs (AMD EPYC)."]}}